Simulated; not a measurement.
{"material": "amorphous Al₅₇Si₄₃ oxide", "family": "amorphous high-κ oxides", "design": {"base": "Al", "second": "Si", "second_percent": 43, "third": null, "third_percent": 0, "fourth": null, "fourth_percent": 0, "nitrogen": 0}, "nominal_atomic_percent": {"Al": 20.99, "O": 63.17, "Si": 15.84}, "method": "One cell of this glass, which learned potentials quenched from the melt and DFT then relaxed. One cell's values scatter about the glass's. Springs kept the hot anions from pairing. So fast a quench leaves more disorder than a real glass has, and the composition may really crystallise or unmix. VASP then calculated the cells in r²SCAN+rVV10 at one k-point, without spin. A cell counts as relaxed if no force is over 0.15 eV/Å. A learned potential proposes how the ions follow a strain or a field, and directions in which it slides are pinned. That can leave one cell's modulus a fifth too high. The moduli are Voigt's averages, an upper bound. Neighbours are counted within 1.32 times the cation's usual distance to its three nearest anions, and their means are over the cations. The mean bond length averages each kind of bond's median. The formation energy is from the elements' crystals and molecules, whose runs had their own cutoff and k-meshes, with no correction. The electrons' responses are plain r²SCAN's. The spectrum is of independent electrons on a finer mesh, with the empty bands raised by HSE06's shift. Tauc's line is fitted where α is 30,000 to 200,000 per cm, and no gap is given where it ends well below the cells' lowest transitions. The index is at 633 nm, from ε∞ in a finite field, with that spectrum's dispersion.", "check_against_measurements": {"summary": "Against measurements on dense films and bulk glasses of oxides and oxynitrides, this method's mean error, and its root-mean-square error in a change, were: density 1% low and 5% (45 cases); Young's modulus 18% low and 21% (29 cases); index 1% high and 3% (34 cases); dielectric constant κ 3% low and 37% (76 cases); Tauc gap 13% low and 23% (31 cases, and 1 with no value). Over amorphous materials of all sorts, they were 1% high and 2% for 50 bond lengths, and 1% high and 13% for 53 coordination numbers. No formation energy or thermal conductivity was compared.", "properties": {"density": {"bar": "met", "least_change_taken_as_resolved": "12%"}, "Young's modulus": {"bar": "missed, with an error in a change of 21% (23% among films), against a bar of 11% and 64% for predicting no change", "least_change_taken_as_resolved": "26%"}, "refractive index": {"bar": "missed, with an error in a change of 4.1% among films, against a bar of 3.5% and 19% for predicting no change", "least_change_taken_as_resolved": "7%"}, "dielectric constant κ": {"bar": "missed, with an error in a change of 37% (45% among films), against a bar of 15% and 90% for predicting no change", "least_change_taken_as_resolved": "57%"}, "Tauc gap": {"bar": "missed, with an error in a change of 23%, against a bar of 9% and 39% for predicting no change", "least_change_taken_as_resolved": "26%"}, "mean bond length": {"bar": "missed, with an error in a change of 2.7% among films, against a bar of 2% and 22% for predicting no change", "least_change_taken_as_resolved": "4%"}, "mean coordination number": {"bar": "missed, with an error in a change of 13% (15% among films), against a bar of 10% and 69% for predicting no change", "least_change_taken_as_resolved": "17%"}}}, "atoms_in_the_cell": {"Al": 22, "O": 65, "Si": 16}, "density_g_per_cm3": 2.678, "youngs_modulus_gpa": 96.382, "mean_coordination": 4.289, "mean_bond_length_angstrom": 1.729, "formation_energy_ev_per_atom": -3.077, "bulk_modulus_gpa": 62.754, "shear_modulus_gpa": 38.738, "failures": [], "structure_from_the_learned_potential": {"cubic_cell_side_angstrom": 10.929, "positions_angstrom": {"Al": [[2.299, 1.547, 5.033], [1.02, 5.414, 3.248], [10.219, 0.01, 8.739], [7.287, 10.786, 1.447], [4.441, 0.294, 0.216], [0.489, 7.0, 0.392], [4.476, 9.88, 2.583], [2.974, 8.782, 10.731], [8.613, 6.427, 1.691], [6.228, 1.715, 9.921], [6.059, 7.149, 3.865], [6.036, 8.057, 1.318], [9.559, 9.202, 6.754], [2.546, 10.554, 8.691], [8.596, 3.916, 10.607], [7.21, 6.405, 9.888], [3.219, 3.168, 10.131], [2.657, 6.63, 6.513], [7.845, 1.022, 6.559], [0.967, 3.737, 0.841], [0.984, 2.425, 8.566], [6.306, 10.453, 4.554]], "O": [[2.168, 8.826, 8.956], [3.959, 10.735, 7.708], [6.234, 0.426, 0.201], [1.043, 2.458, 5.76], [6.207, 10.512, 2.808], [2.731, 9.183, 3.089], [2.667, 2.931, 1.056], [4.109, 4.662, 10.08], [0.981, 5.502, 1.098], [10.089, 1.909, 8.807], [0.033, 3.796, 7.45], [4.457, 1.866, 10.188], [2.291, 1.677, 3.358], [2.987, 8.08, 5.508], [6.007, 9.071, 7.533], [4.443, 3.252, 2.938], [4.574, 9.344, 0.781], [6.182, 0.296, 6.156], [5.769, 6.857, 10.915], [0.325, 9.795, 2.872], [2.711, 5.163, 3.615], [10.425, 0.871, 4.215], [8.081, 5.516, 0.255], [6.186, 6.616, 6.217], [1.317, 3.235, 10.092], [4.964, 4.174, 7.003], [9.9, 3.461, 0.83], [3.237, 7.084, 10.633], [2.4, 4.652, 6.396], [6.604, 8.673, 4.937], [0.27, 7.102, 9.645], [4.028, 0.716, 1.884], [4.326, 5.532, 1.594], [1.48, 8.484, 0.885], [8.696, 0.528, 2.147], [3.671, 2.22, 5.843], [7.535, 9.125, 0.815], [5.063, 8.164, 2.825], [9.027, 4.34, 8.981], [8.356, 8.013, 6.789], [0.518, 3.667, 2.669], [4.007, 6.509, 7.564], [9.564, 10.088, 10.213], [8.423, 2.633, 6.876], [2.989, 10.579, 10.383], [7.909, 0.671, 4.695], [5.307, 5.588, 3.997], [6.441, 0.746, 8.451], [7.227, 7.113, 2.469], [0.298, 5.034, 4.906], [8.166, 7.822, 9.631], [9.014, 10.822, 7.308], [0.853, 7.199, 3.111], [1.105, 0.591, 8.455], [9.711, 7.681, 0.87], [4.371, 10.267, 4.482], [2.806, 2.873, 8.237], [7.337, 2.824, 10.459], [9.458, 5.331, 2.707], [6.432, 5.679, 8.574], [8.922, 2.817, 3.36], [1.779, 10.594, 5.073], [1.138, 7.044, 7.183], [10.355, 9.321, 5.253], [10.756, 9.183, 8.033]], "Si": [[1.3, 8.574, 2.502], [0.18, 10.366, 4.365], [0.852, 7.956, 8.449], [8.972, 1.209, 3.558], [5.381, 5.713, 7.393], [4.303, 5.961, 0.054], [3.38, 2.184, 2.333], [9.836, 3.791, 2.466], [6.812, 8.097, 6.494], [9.443, 3.199, 7.973], [3.003, 9.434, 4.728], [0.846, 4.037, 5.987], [8.842, 8.744, 10.74], [5.542, 10.647, 7.559], [4.192, 4.891, 3.071], [3.539, 3.435, 6.871]]}}, "structure_relaxed_by_dft": {"cubic_cell_side_angstrom": 10.89, "positions_angstrom": {"Al": [[2.292, 1.529, 5.025], [1.02, 5.397, 3.223], [10.175, 0.016, 8.705], [7.273, 10.752, 1.436], [4.429, 0.282, 0.201], [0.494, 6.971, 0.396], [4.456, 9.847, 2.57], [2.964, 8.742, 10.679], [8.594, 6.421, 1.705], [6.198, 1.728, 9.89], [6.037, 7.124, 3.859], [6.009, 8.034, 1.314], [9.521, 9.161, 6.726], [2.522, 10.51, 8.645], [8.562, 3.916, 10.579], [7.201, 6.388, 9.855], [3.195, 3.152, 10.089], [2.646, 6.596, 6.492], [7.812, 1.024, 6.526], [0.959, 3.708, 0.844], [0.968, 2.419, 8.526], [6.285, 10.428, 4.531]], "O": [[2.161, 8.778, 8.91], [3.929, 10.698, 7.659], [6.219, 0.426, 0.19], [1.044, 2.447, 5.757], [6.188, 10.47, 2.786], [2.722, 9.162, 3.079], [2.661, 2.918, 1.051], [4.104, 4.635, 10.024], [0.979, 5.475, 1.11], [10.034, 1.911, 8.777], [0.028, 3.792, 7.427], [4.431, 1.854, 10.146], [2.272, 1.658, 3.35], [2.99, 8.039, 5.491], [5.983, 9.04, 7.524], [4.453, 3.213, 2.927], [4.564, 9.303, 0.766], [6.157, 0.296, 6.134], [5.755, 6.837, 10.868], [0.324, 9.787, 2.847], [2.707, 5.122, 3.595], [10.394, 0.887, 4.215], [8.067, 5.517, 0.268], [6.139, 6.601, 6.195], [1.303, 3.218, 10.057], [4.956, 4.151, 6.985], [9.859, 3.444, 0.831], [3.217, 7.044, 10.608], [2.397, 4.638, 6.372], [6.582, 8.652, 4.92], [0.268, 7.057, 9.612], [4.009, 0.698, 1.868], [4.34, 5.483, 1.583], [1.473, 8.466, 0.866], [8.686, 0.529, 2.13], [3.672, 2.2, 5.815], [7.508, 9.092, 0.814], [5.028, 8.128, 2.82], [8.978, 4.347, 8.952], [8.329, 7.962, 6.772], [0.52, 3.634, 2.666], [3.98, 6.481, 7.563], [9.541, 10.072, 10.191], [8.382, 2.638, 6.836], [2.978, 10.534, 10.329], [7.879, 0.657, 4.674], [5.3, 5.557, 3.996], [6.416, 0.765, 8.422], [7.2, 7.092, 2.47], [0.295, 5.02, 4.877], [8.153, 7.801, 9.591], [8.977, 10.784, 7.275], [0.852, 7.182, 3.091], [1.086, 0.589, 8.418], [9.689, 7.666, 0.88], [4.359, 10.245, 4.469], [2.789, 2.857, 8.206], [7.276, 2.853, 10.455], [9.448, 5.324, 2.708], [6.422, 5.662, 8.546], [8.874, 2.819, 3.365], [1.77, 10.553, 5.072], [1.114, 7.004, 7.135], [10.313, 9.28, 5.224], [10.712, 9.15, 8.008]], "Si": [[1.296, 8.56, 2.482], [0.178, 10.336, 4.351], [0.838, 7.912, 8.409], [8.941, 1.209, 3.547], [5.359, 5.693, 7.375], [4.3, 5.929, 0.047], [3.367, 2.162, 2.326], [9.799, 3.777, 2.47], [6.786, 8.07, 6.475], [9.393, 3.205, 7.94], [3.001, 9.4, 4.721], [0.84, 4.031, 5.966], [8.82, 8.723, 10.706], [5.518, 10.619, 7.536], [4.196, 4.853, 3.065], [3.53, 3.415, 6.843]]}}, "run_times": ["melt and quench on the learned potential PET-MAD-S 1.6, 3 runs (103 atoms): 3,483 to 9,399 s each on 4 vCPUs (AMD EPYC, Intel Xeon).", "r²SCAN+rVV10 relaxation in VASP, 6 runs (98 to 103 atoms): 184 to 324 s each on 16 vCPUs (AMD EPYC, Intel Xeon).", "r²SCAN response to a field in VASP, 4 runs (98 to 103 atoms): 672 to 930 s each on 16 vCPUs (AMD EPYC, Intel Xeon).", "r²SCAN+rVV10 force constants in VASP, 4 runs (98 to 103 atoms): 331 to 499 s each on 16 vCPUs (AMD EPYC, Intel Xeon).", "r²SCAN+rVV10 elastic constants in VASP, 6 runs (98 to 103 atoms): 525 to 809 s each on 16 vCPUs (AMD EPYC, Intel Xeon).", "HSE06 levels in VASP, 4 runs (98 to 103 atoms): 75 to 126 s each on 16 vCPUs (AMD EPYC, Intel Xeon).", "r²SCAN optical spectrum in VASP, 4 runs (98 to 103 atoms): 328 to 542 s each on 16 vCPUs (AMD EPYC, Intel Xeon).", "melt and quench on the learned potential PET-MAD-S 1.6 (with VASP's single points, to correct its pressure), 3 runs (98 to 103 atoms): 2,714 to 5,509 s each on 4 vCPUs (AMD EPYC, Intel Xeon)."]}